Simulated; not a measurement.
{"formula": "Rb2Ir3NbO12", "space_group": "C2", "property": "relaxed structure and formation energy", "method": {"name": "r²SCAN", "program": "our DFT code", "known_error": "On oxides and halides in our tests, it missed measured formation enthalpies by 0.07 eV per atom and volumes by 1% on average. Its competing phases and elements may have used any of our builds. Put on one zero, their energies agreed within 0.13 meV per atom in nine of ten, but about one magnetic run in fifty ended in another state."}, "notes": ["A learned potential took the relaxation's first steps, and DFT finished it. No distortion of lower symmetry was looked for, except any that an order of spins or orbitals brings, so the crystal may be unstable against one.", "The values with spin–orbit coupling rest on a further run, with no atom moved and the spins started along c. All the others leave it out. In our tests on six compounds, our DFT code and VASP differed by 0.01 eV per atom on average in the coupling's effect on the formation energy.", "The hull is built from a list of measured and predicted phases of these elements, in the same method. Most of those were relaxed by a learned potential and then loosely by DFT, which in a few left the potential's cell as it was.", "In our tests the cohesive energies of 22 transition metals missed by 0.4 eV per atom on average, and a compound carries its elements' errors in proportion.", "The states at the Fermi level are averaged over about 0.1 eV.", "A label such as Ir1 counts that element's sites, in the structure's order.", "The formation energy is relative to bcc Rb, fcc Ir, bcc Nb and O₂ molecules.", "Our list of phases has no other structure of this formula, so none was compared.", "Without a U, r²SCAN can turn an insulating oxide or halide with moments into a metal.", "The magnetic orders were compared without spin–orbit coupling, which is strong on Ir, and can change which is lowest.", "r²SCAN can give a metal moments that are too large, or that the real one lacks, and can choose the wrong order."], "values": {"formation_energy_eV_per_atom": -1.405, "energy_above_hull_meV_per_atom": 22, "cohesive_energy_eV_per_atom": 4.93, "band_gap_eV": 0.0, "states_at_fermi_level_per_eV_per_atom": 0.23, "unenhanced_sommerfeld_coefficient_mJ_per_K2_per_mol_of_atoms": 0.55, "density_g_per_cm3": 6.45, "volume_Å3_per_atom": 14.76, "magnetic_order": "antiferromagnetic", "kind_of_order_is_decided_in_this_method": true, "net_moment_μB_per_formula_unit": 0.0, "formation_energy_with_spin_orbit_eV_per_atom": -1.422, "band_gap_with_spin_orbit_eV": 0.0, "states_at_fermi_level_with_spin_orbit_per_eV_per_atom": 0.3, "dimensions_of_bonding": 3, "is_polar": true, "nearest_neighbours_Å": {"Ir–O": 1.86, "Nb–O": 1.88, "Rb–O": 3.01}, "neighbours": {"Rb": "18 O at 3.01 to 3.88 Å", "Ir1 and Ir2": "6 O at 1.86 to 1.99 Å [IrO₆ octahedron, angles 85 to 95°]", "Nb": "6 O (2 at 1.88, 2 at 1.97 and 2 at 2.10 Å) [NbO₆ octahedron, uneven bonds, angles 80 to 98°]", "O1": "1 Ir at 1.92 Å, 1 Nb at 1.97 Å (Ir–O–Nb 139°) and 2 Rb at 3.23 and 3.41 Å", "O2": "2 Ir at 1.91 Å (140° apart) and 1 Rb at 3.20 Å", "O3": "1 Ir at 1.86 Å, 1 Nb at 2.10 Å (Ir–O–Nb 135°) and 2 Rb at 3.06 and 3.47 Å", "O4 and O6": "2 Ir at 1.91 to 1.92 Å (137 to 139° apart) and 2 Rb (1 at 3.01 to 3.13 and 1 at 3.51 Å)", "O5": "1 Nb at 1.88 Å, 1 Ir at 1.99 Å (Nb–O–Ir 141°) and 3 Rb (1 at 3.29, 1 at 3.57 and 1 at 3.70 Å)"}, "shortest_distances_of_other_pairs_Å": {"Ir–Ir": 3.58, "Ir–Nb": 3.63}, "lowest_mixture_of_other_formulas": [{"formula": "RbIr2O6", "space_group": "Fd-3m", "share_of_atoms": 0.75, "formation_energy_eV_per_atom": -1.016, "structure_is_from": "OQMD"}, {"formula": "RbNb3O8", "space_group": "Cmcm", "share_of_atoms": 0.167, "formation_energy_eV_per_atom": -2.852, "structure_is_by_analogy": true}, {"formula": "RbNbO3", "space_group": "P-1", "share_of_atoms": 0.069, "formation_energy_eV_per_atom": -2.728, "structure_is_from": "the Materials Project"}, {"formula": "O2", "space_group": "C2/m", "share_of_atoms": 0.014, "formation_energy_eV_per_atom": -0.028, "structure_is_from": "the Materials Project"}], "energy_above_that_mixture_meV_per_atom": 22}, "structure": {"cell": {"a": 12.383, "b": 7.148, "c": 7.262, "beta": 124.23}, "sites": [["Rb", "4c", 0.12, 0, 0.3614], ["Ir", "2a", 0, 0.4806, 0], ["Ir", "4c", 0.2451, 0.2301, 0.9858], ["Nb", "2b", 0, 0.5034, 0.5], ["O", "4c", 0.0654, 0.4711, 0.3097], ["O", "4c", 0.1206, 0.6753, 0.0588], ["O", "4c", 0.1235, 0.2791, 0.6846], ["O", "4c", 0.1236, 0.2863, 0.0619], ["O", "4c", 0.1294, 0.6761, 0.6922], ["O", "4c", 0.185, 0.978, 0.9493]], "relaxed_in": "r²SCAN", "before_relaxation": {"source": "a calculated one from the Alexandria database", "space_group": "R-3m", "cell": {"a": 7.226, "c": 18.253}, "sites": [["Rb", "6c", 0, 0, 0.3767], ["Ir", "9d", 0.5, 0, 0.5], ["Nb", "3a", 0, 0, 0], ["O", "18h", 0.1309, 0.8691, 0.1855], ["O", "18h", 0.1314, 0.8686, 0.9375]]}}, "notes_on_the_results": {"notes": ["The crystal's relaxation began in space group R-3m with 18 atoms in the primitive cell, and didn't keep that symmetry.", "Through its 6 O, each Ir shares corners with 4 Ir (Ir–O–Ir 137 to 140°) and 2 Nb. Through its 6 O, Nb shares corners with 6 Ir. That count leaves out Rb.", "Against the structure on which the magnetic orders were first compared, the lowest one's relaxation shifts atoms by up to 0.15 Å."]}, "run_times": {"relaxation_and_ground_state": ["The learned potential PET-MAD, first guess at the structure, which DFT may not use (18 atoms): 15 s on 4 vCPUs (Intel Xeon).", "Our DFT code, r²SCAN single point, 4 runs (18 atoms): from 12 s (4×4×4 k-mesh, light settings) to 28 s (50 k-points, spin-polarised) on 4 vCPUs (Intel Xeon), summing to 87 s.", "Our DFT code, r²SCAN single point, 15 runs (spin-polarised): from 6 s (36 atoms, 32 k-points, light settings) to 4.4 min (36 atoms, 256 k-points) on 16 vCPUs, summing to 14 min.", "Our DFT code, r²SCAN relaxation, 8 runs (spin-polarised): from 9 s (18 atoms, 162 k-points, 6 steps) to 5.0 min (36 atoms, 72 k-points, 7 steps) on 16 vCPUs, summing to 23 min.", "Our DFT code, r²SCAN single point with band energies (36 atoms, 256 k-points, bands at 149 k-points, spin-polarised): 8.6 min on 16 vCPUs (Intel Xeon).", "Our DFT code, r²SCAN single point with density of states (36 atoms, 32 k-points, 256-point k-mesh for the density of states, spin-polarised): 50 s on 16 vCPUs (AMD EPYC).", "Our DFT code, r²SCAN+SOC single point with density of states (36 atoms, 32 k-points, 256-point k-mesh for the density of states): 3.7 min on 16 vCPUs (Intel Xeon).", "Together these used 14 vCPU-hours."]}}